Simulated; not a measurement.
{"formula": "V2O5", "space_group": "Cc", "property": "point defect", "of": {"defect": "N on O's site", "site": ["O", "4a", 0.3306, 0.5039, 0.3222]}, "method": {"name": "HSE06 supercell at one k-point, with the atoms held where r²SCAN left them after a search in PBEsol, and corrected for its size", "program": "VASP 6.6.1, with our DFT code for the band gap and the permittivities, and pydefect 0.10.1 for the correction"}, "notes": ["In such a compound of V, HSE06's gap may be too wide as well as too narrow, and the levels' depths err with it.", "The remaining notes are on the crystal's structure and ground state.", "The gap in r²SCAN is typically 20 to 30% too narrow, by our tests."], "caution": "Some of these results are doubtful; see the notes after them.", "structure": {"cell": {"a": 7.603, "b": 7.31, "c": 7.568, "beta": 116.41}, "sites": [["V", "4a", 0, 0.1266, 0], ["V", "4a", 0.2024, 0.2708, 0.7061], ["O", "4a", 0.1191, 0.2632, 0.9038], ["O", "4a", 0.1623, -0.0197, 0.1732], ["O", "4a", 0.3306, 0.5039, 0.3222], ["O", "4a", 0.3906, 0.245, 0.6119], ["O", "4a", 0.5167, 0.1575, 0.0203]], "relaxed_in": "r²SCAN", "starting_structure": "a calculated one from the Open Quantum Materials Database"}, "values": {"host_band_gap_eV": 2.98, "stable_charges": [3, 2, 1, -1], "further_charges_may_be_stable": true, "transition_levels": [{"charges": "+3/+2", "above_valence_band_eV": 1.04, "below_conduction_band_eV": 1.93}, {"charges": "+2/+1", "above_valence_band_eV": 1.9, "below_conduction_band_eV": 1.08}, {"charges": "+1/-1", "above_valence_band_eV": 2.11, "below_conduction_band_eV": 0.87}]}, "ground_state": {"method": "r²SCAN", "program": "our DFT code", "energy_above_hull_meV_per_atom": 15, "magnetic_order": "none"}, "notes_on_the_results": {"notes": ["Charges from +3 to −1 were calculated, in a supercell of 70 atoms whose images lie 10.5 Å apart. There, at one mean-value k-point, away from Γ, VASP relaxed 17 defect structures with PBEsol, and then, with r²SCAN, the best at each charge that the defect held. A relaxation stops, often at its first step in the second functional, once it is predicted to gain under 4 meV more in the first or 8 meV in the second, and that gain is counted. One that runs out of steps may have up to 50 meV left. The size correction (after Kumagai and Oba) uses a static permittivity of 16 to 34 by axis. Of three sites it is on the one that is lowest at a charge of −1, by 0.00 and 0.17 eV in PBEsol. Its other charges were started only there, and on another site its levels may differ. Of the five sites that O has, only three were calculated.", "VASP then ran HSE06 on five of the defect's structures and on the perfect cell, with the atoms held. Those are the states that were stable in r²SCAN or might become so, and the hybrid hasn't tested any other charge. The valence-band top is the perfect cell's highest level, moved by r²SCAN's step from its k-point to the true top, and the gap of 3.0 eV is HSE06's by our DFT code.", "As the Fermi level rises through the gap, the defect's charge goes from +3 to +2, then +1, then −1. (+3/+2) lies 1.04 eV above the valence-band top and 1.93 eV below the conduction-band bottom. (+2/+1) lies 1.90 eV above the valence-band top and 1.08 eV below the conduction-band bottom. (+1/−1) lies 2.11 eV above the valence-band top and 0.87 eV below the conduction-band bottom. It takes more than one electron at once (negative U), and there the charge 0 lies 0.52 eV higher.", "Counting from the valence-band top, the study from r²SCAN's energies, in the same gap, has (+3/+2) at 1.01 eV; (+2/+1) at 1.79 eV; (+1/−1) at 1.93 eV.", "At a charge of −1, it has 2 V at 1.70 to 1.82 Å, where O had 2 V at 1.68 to 1.92 Å. At a charge of +1, it has 1 O at 1.40 Å and 2 V at 1.85 to 1.91 Å, where O had 2 V at 1.68 to 1.92 Å, and lies 0.6 Å off the site. At a charge of +2, with one unpaired electron and 75% of the atoms' spin on one N and one O, it has 1 O at 1.29 Å and 1 V at 1.96 Å, where O had 2 V at 1.68 to 1.92 Å (of which 1 V is now 1.92 Å away), and lies 0.4 Å off the site, and one V atom has moved 1.1 Å away from the defect's site. At a charge of +3, it has 1 O at 1.21 Å and 1 V at 1.99 Å, where O had 2 V at 1.68 to 1.92 Å (of which 1 V is now 2.09 Å away), and lies 1.0 Å off the site, and one V atom has moved 0.9 Å away from the defect's site.", "At a charge of +3, HSE06 leaves a force of 1.4 eV/Å, net of any in the perfect cell, on an atom, so that state might gain up to some tenths of an eV by relaxing.", "No charge more positive than +3 was calculated, though it may reach one, so a level may be missing. Only the nearest neighbours are listed, so longer bonds may be left out.", "The remaining notes are on the crystal's structure and ground state.", "The crystal lies 15 meV per atom above another structure of this formula, one from our own calculations in space group P4/n."], "on_the_method": {"known_error": "Only two deep acceptors' levels were checked, which were 0.06 and 0.13 eV deeper than measured."}}, "run_times": {"this_property": ["Our DFT code, r²SCAN single point (14 atoms, 63 k-points): 11 s on 4 vCPUs (AMD EPYC).", "Our DFT code, HSE06 single point with band energies (14 atoms, 63 k-points, bands at 2 k-points): 73 s on 16 vCPUs (AMD EPYC).", "Our DFT code, r²SCAN single point with band energies (14 atoms, 96 k-points, bands at 4 k-points): 15 s on 4 vCPUs (AMD EPYC).", "Our DFT code, r²SCAN DFPT Γ-point phonons, permittivity and Born charges with their ground state (14 atoms, 100 k-points, further k-points of its own for the field's response): 50 s on 16 vCPUs (AMD EPYC).", "pydefect, finite-size charge corrections, 23 runs: 2 to 3 s each on 4 vCPUs, summing to 56 s.", "Its runs, timed or not, include those on the perfect crystal, and the semilocal search for the defect's structures."]}}